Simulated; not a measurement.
{"formula": "Ca13Y6F43", "space_group": "R3", "property": "band gap and magnetic moments under pressure", "method": {"name": "r²SCAN, from cells of slightly less and more volume with the shape and atoms relaxed, at 0 K", "program": "dft", "known_error": "In our tests of r²SCAN on nine mostly stiff crystals without moments, the gap's dE/d ln V was on average 1.0 eV from the measured one and its dE/dP 7 meV per GPa, though a soft crystal's error per GPa can be many times that, and those tests say nothing of a magnet's slopes."}, "notes": ["The remaining notes are on the crystal's structure and ground state.", "r²SCAN can choose the wrong magnetic order, or give one to a crystal that really has none."], "caution": "Some of these results are doubtful; see the notes after them.", "structure": {"cell": {"a": 16.846, "c": 9.632}, "sites": [["Ca", "3a", 0, 0, 0], ["Ca", "9b", 0.0316, 0.7593, 0.3083], ["Ca", "9b", 0.0685, 0.5063, 0.6332], ["Ca", "9b", 0.093, 0.3931, 0.2991], ["Ca", "9b", 0.1728, 0.7688, 0.6323], ["Y", "9b", 0.0163, 0.8725, 0.6458], ["Y", "9b", 0.1431, 0.0161, 0.2882], ["F", "3a", 0, 0, 0.3826], ["F", "9b", 0.013, 0.9067, 0.1893], ["F", "9b", 0.0173, 0.8825, 0.8842], ["F", "9b", 0.0293, 0.7466, 0.5611], ["F", "9b", 0.0377, 0.7573, 0.0515], ["F", "9b", 0.0633, 0.5137, 0.3888], ["F", "9b", 0.0648, 0.5012, 0.8776], ["F", "9b", 0.085, 0.3814, 0.5439], ["F", "9b", 0.0853, 0.3869, 0.0384], ["F", "9b", 0.0869, 0.1921, 0.4554], ["F", "9b", 0.1299, 0.0153, 0.6994], ["F", "9b", 0.1518, 0.019, 0.0465], ["F", "9b", 0.1633, 0.7665, 0.3927], ["F", "9b", 0.1779, 0.7752, 0.8817], ["F", "9b", 0.1909, 0.1138, 0.4637]], "relaxed_in": "r²SCAN", "starting_structure": "a calculated one from the Materials Project"}, "values": {"gap_slope_with_pressure_meV_per_GPa": 3.7, "gap_slope_with_log_volume_eV": -0.34, "least_direct_gap_slope_with_log_volume_eV": -1.63, "log_moment_slope_with_log_volume": null, "hydrostatic_bulk_modulus_GPa": 91.5}, "ground_state": {"method": "r²SCAN", "program": "dft", "energy_above_hull_meV_per_atom": 20, "band_gap_eV": 1.04, "magnetic_order": "ferromagnetic", "kind_of_order_is_decided_in_this_method": false}, "notes_on_the_results": {"notes": ["With 2% less and more volume (steps of 0.02 in ln V), and the shape and atoms relaxed, in the same magnetic order, the pressure changes by +1.91 and −1.75 GPa, which is a bulk modulus of 91.5 GPa. Each 1% of volume changes a by 0.33% and c by 0.33%.", "The r²SCAN gap changes by +8 meV when squeezed and by −6 meV when stretched, so dE/d ln V is −0.34 eV and dE/dP is 3.7 meV per GPa.", "The least direct gap changes by +35 meV when squeezed and by −30 meV when stretched, so its dE/d ln V is −1.63 eV and its dE/dP is 17.8 meV per GPa.", "The moments are too weak for a slope, at 0.017 μB per atom. From the squeezed cell to the stretched one, the integral of the spin density's size is 0.017, 0.017 and 0.017 μB per atom.", "A slope of under 1 eV in the volume is within the method's error, so even its sign is unsure.", "The remaining notes are on the crystal's structure and ground state.", "The magnetic order is undecided, since no order with opposed spins was tried.", "Where a spin is spread over several atoms, as here, the gap in r²SCAN was typically about half of HSE06's in our tests."]}, "run_times": {"this_property": ["r²SCAN relaxation in a fixed cell, 5 runs (62 atoms, 4×4×4 k-mesh, spin-polarised): from 2.8 min (3 steps) to 5.6 min (7 steps) on 16 vCPUs (Intel Xeon), summing to 20 min.", "r²SCAN single point with band energies, 3 runs (62 atoms, 4×4×4 k-mesh, bands at 31 k-points, spin-polarised): 2.5 to 3.2 min each on 16 vCPUs (Intel Xeon), summing to 8.8 min.", "Together these used 7.7 vCPU-hours."]}}